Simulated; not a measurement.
{"formula": "NaAg2ThCl8", "space_group": "P2/m", "property": "effective masses", "method": {"name": "r²SCAN+rVV10 without spin–orbit coupling or phonons, as the bare bands' conductivity masses, averaged over each edge's carriers at 300 K", "program": "The DFT code and BoltzTraP2 26.3.1"}, "notes": ["A carrier's mass is the harmonic mean over directions.", "The distance to the next band is the least at one k-point, among the states within 0.1 eV of the edge.", "The moments are held in their order, which a real crystal may have lost at 300 K. Another order, even of nearly the same energy, can halve or double a heavy mass.", "Values are capped at 50 mₑ. A heavier mass is only rough, and the interpolation's noise can make it far too light.", "In reality an actinide's 5f bands are much changed by spin–orbit coupling and by correlation, which are left out, so the figures for any edge that is made of them are only a rough guide.", "The remaining notes are on the crystal's structure and ground state.", "r²SCAN+rVV10 can choose the wrong magnetic order, or give one to a crystal that really has none."], "caution": "Some of these results are doubtful; see the notes after them.", "structure": {"cell": {"a": 6.144, "b": 7.857, "c": 6.584, "beta": 94.36}, "sites": [["Na", "1a", 0, 0, 0], ["Ag", "2l", 0.5, 0.2321, 0.5], ["Th", "1b", 0, 0.5, 0], ["Cl", "2m", 0.2516, 0, 0.3588], ["Cl", "2n", 0.2714, 0.5, 0.3551], ["Cl", "4o", 0.2424, 0.2572, 0.8484]], "relaxed_in": "r²SCAN+rVV10", "starting_structure": "a calculated one from the Alexandria database"}, "values": {"electron_mass_mₑ": 11, "electron_masses_by_direction_mₑ": {"along b": 4.9, "at 20° from [101]": 16, "at 16° from [10−1]": "over 50"}, "electron_density_of_states_mass_mₑ": 9.1, "effective_density_of_conduction_states_at_300_K_per_cm3": 6.9e+20, "distance_to_the_next_conduction_band_of_its_spin_eV": 3.4, "hole_mass_mₑ": 3.0, "hole_masses_by_direction_mₑ": {"along b": 1.0, "along [101]": 33, "at 5° from [10−1]": "over 50"}, "hole_density_of_states_mass_mₑ": 5.3, "effective_density_of_valence_states_at_300_K_per_cm3": 3.1e+20, "distance_to_the_next_valence_band_of_its_spin_eV": 0.17}, "ground_state": {"method": "r²SCAN+rVV10", "program": "dft", "energy_above_hull_meV_per_atom": 73, "magnetic_order": "antiferromagnetic", "kind_of_order_is_decided_in_this_method": false}, "notes_on_the_results": {"notes": ["Electrons: 4.88 mₑ along b, 15.7 at 20° from [101] and 1300 at 16° from [10−1], with a harmonic mean of 11.1. Their density-of-states mass, with all bands and valleys, is 9.11 mₑ. At the edge's own wavevector, the next band of its spin lies 3.56 eV higher. Among the states within 0.1 eV of the edge, that vertical distance falls to about 3.40 eV.", "Holes: 1.03 mₑ along b, 33.0 along [101] and 210 at 5° from [10−1], with a harmonic mean of 2.99. Their density-of-states mass, with all bands and valleys, is 5.31 mₑ. At the edge's own wavevector, the next band of its spin lies 0.23 eV lower. Among the states within 0.1 eV of the edge, that vertical distance falls to about 0.17 eV.", "The gap of these bands, 0.12 eV, is well under HSE06's, 0.31, so their edges may be other states than the real ones, or have other shapes.", "The magnetic cell is twice as large as the crystal's primitive cell. That folds the bands, so the next band can be the same one, brought from another wavevector.", "The remaining notes are on the crystal's structure and ground state.", "The magnetic order is undecided, since the lowest states are too close to rank with confidence.", "In r²SCAN+rVV10, a gap as narrow as this crystal's is often half the real one, or less."], "on_the_method": {"known_error": "We have no test on magnets or on bands as narrow as its electrons', whose masses depend strongly on the functional, and whose real carriers often hop as small polarons."}}, "run_times": {"this_property": ["r²SCAN+rVV10 single point with band energies, 7 runs (24 atoms, 144 k-points, spin-polarised): from 50 s (bands at 32 k-points) to 2.6 min (bands at 160 k-points) on 16 vCPUs, summing to 13 min.", "BoltzTraP2, band interpolation and Boltzmann transport (24 atoms, 8 bands, 244 irreducible k-points): 6 s on 4 vCPUs (Intel Xeon).", "Together these used 3.5 vCPU-hours."]}}